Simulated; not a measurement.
{"material": "amorphous In₀.₆Si₀.₄O₁.₄₆N₀.₁₆ on 4H-SiC", "family": "amorphous insulators on GaN and silicon carbide", "design": {"channel": "4H-SiC", "host": "In", "guest": "Si", "share": 0.4, "nitrogen": 0.1}, "what": "one periodic stack of amorphous In₀.₆Si₀.₄O₁.₄₆N₀.₁₆ and 4H-SiC(0001), with two interfaces", "formula": "In26C120H24N8O73Si137", "method": "Quenched from the melt with the learned potential PET-MAD, and partly relaxed in r²SCAN with the channel's inner planes held. The barriers use this stack's line-up, HSE06 edges for the channel, and dielectric-dependent PBE0 edges for the vibrating glass. The channel is two mirrored halves, whose backs are capped with hydrogen and face each other across a gap.", "check_against_measurements": {"summary": "Barriers for holes were compared with 18 photoemission values from three groups, mostly of simple oxides on GaN. A change of insulator within one group's values was 0.63 eV off, against 1.03 eV for predicting no change, but among the metal oxides alone it was hardly better than predicting no change. Barriers for electrons failed the same check (1.6 eV off, no better than no change), and oxynitrides, the interface's own dipole and the other properties are unchecked.", "properties": {"barrier for holes": {"bar": "missed, with an error in a change of 0.63 eV, where 0.5 was allowed and predicting no change gives 1.03", "least_change_taken_as_resolved": "0.65 eV"}}, "failed": {"barrier for electrons": "an error in a change of 1.63 eV, against a bar of 0.50 and 1.60 for predicting no change"}}, "caveats": ["By our own rule, a cell is partly crystallised if its cations' strongest Bragg peak is over half a perfect crystal's. Glassy ones have 0.15 to 0.4 of it, and some lie between.", "The hybrid's gaps of these glasses can miss those of real films by about 2 eV either way. Silica's is 9.9 eV against a measured 8.9 (Afanas'ev and Stesmans, 2000), and MgO's barriers on GaN are 2.3 eV for holes and 0.1 for electrons, against a measured 1.2 and 2.8 (Supardan and colleagues, 2019)."], "caution": "Some of these results are doubtful; see the notes after them.", "quench_ps": 13.8, "partly_crystallised": false, "strongest_bragg_peak_of_the_cations": 0.215, "barriers_ev": {"electrons": -1.531, "holes": 2.199}, "r2scan_gap_at_one_k_point_ev": 1.381, "largest_force_left_ev_angstrom": 0.133, "structure_from_learned_potential": {"lattice_angstrom": [[9.228, 5.328, 0.0], [-9.228, 5.328, 0.0], [0.0, 0.0, 46.019]], "sites_fractional": [["Si", 0.999, 0.5048, 0.5956], ["Si", 0.1586, 0.8374, 0.5943], ["Si", 0.0016, 0.0108, 0.595], ["Si", 0.1712, 0.3427, 0.5965], ["Si", 0.3336, 0.6883, 0.5965], ["Si", 0.3326, 0.1714, 0.5963], ["Si", 0.4915, 0.5058, 0.5967], ["Si", 0.6703, 0.8393, 0.5973], ["Si", 0.5032, 0.0104, 0.595], ["Si", 0.6673, 0.3398, 0.5947], ["Si", 0.8316, 0.6709, 0.5935], ["Si", 0.8318, 0.1726, 0.5979], ["C", 0.163, 0.6719, 0.5816], ["C", 0.3313, 0.0029, 0.582], ["C", 0.1689, 0.1753, 0.5816], ["C", 0.3318, 0.5132, 0.5829], ["C", 0.5051, 0.8424, 0.5823], ["C", 0.4989, 0.3411, 0.583], ["C", 0.662, 0.6691, 0.5827], ["C", 0.8325, 0.0068, 0.5829], ["C", 0.6691, 0.1741, 0.5813], ["C", 0.834, 0.5045, 0.5811], ["C", 0.9958, 0.8407, 0.5807], ["C", 0.0001, 0.3369, 0.5835], ["Si", 0.1662, 0.6672, 0.5407], ["Si", 0.3329, 0.0005, 0.541], ["Si", 0.1671, 0.1682, 0.541], ["Si", 0.3331, 0.5026, 0.5414], ["Si", 0.5012, 0.8346, 0.5412], ["Si", 0.4996, 0.3349, 0.5413], ["Si", 0.6652, 0.6668, 0.5411], ["Si", 0.8327, 0.0013, 0.5414], ["Si", 0.6674, 0.1676, 0.5408], ["Si", 0.8335, 0.5003, 0.5405], ["Si", 0.9995, 0.8349, 0.5403], ["Si", 0.9997, 0.3332, 0.5416], ["C", 0.1667, 0.5, 0.5272], ["C", 0.3333, 0.8333, 0.5272], ["C", 0.1667, 1.0, 0.5272], ["C", 0.3333, 0.3333, 0.5272], ["C", 0.5, 0.6667, 0.5272], ["C", 0.5, 0.1667, 0.5272], ["C", 0.6667, 0.5, 0.5272], ["C", 0.8333, 0.8333, 0.5272], ["C", 0.6667, 1.0, 0.5272], ["C", 0.8333, 0.3333, 0.5272], ["C", 0.0, 0.6667, 0.5272], ["C", 0.0, 0.1667, 0.5272], ["Si", 0.1667, 0.5, 0.4861], ["Si", 0.3333, 0.8333, 0.4861], ["Si", 0.1667, 1.0, 0.4861], ["Si", 0.3333, 0.3333, 0.4861], ["Si", 0.5, 0.6667, 0.4861], ["Si", 0.5, 0.1667, 0.4861], ["Si", 0.6667, 0.5, 0.4861], ["Si", 0.8333, 0.8333, 0.4861], ["Si", 0.6667, 1.0, 0.4861], ["Si", 0.8333, 0.3333, 0.4861], ["Si", 0.0, 0.6667, 0.4861], ["Si", 0.0, 0.1667, 0.4861], ["C", 0.1667, 0.6667, 0.4724], ["C", 0.3333, 0.0, 0.4724], ["C", 0.1667, 0.1667, 0.4724], ["C", 0.3333, 0.5, 0.4724], ["C", 0.5, 0.8333, 0.4724], ["C", 0.5, 0.3333, 0.4724], ["C", 0.6667, 0.6667, 0.4724], ["C", 0.8333, 0.0, 0.4724], ["C", 0.6667, 0.1667, 0.4724], ["C", 0.8333, 0.5, 0.4724], ["C", 0.0, 0.8333, 0.4724], ["C", 0.0, 0.3333, 0.4724], ["Si", 0.1667, 0.6667, 0.4313], ["Si", 0.3333, 0.0, 0.4313], ["Si", 0.1667, 0.1667, 0.4313], ["Si", 0.3333, 0.5, 0.4313], ["Si", 0.5, 0.8333, 0.4313], ["Si", 0.5, 0.3333, 0.4313], ["Si", 0.6667, 0.6667, 0.4313], ["Si", 0.8333, 0.0, 0.4313], ["Si", 0.6667, 0.1667, 0.4313], ["Si", 0.8333, 0.5, 0.4313], ["Si", 0.0, 0.8333, 0.4313], ["Si", 0.0, 0.3333, 0.4313], ["C", 1.0, 0.5, 0.4178], ["C", 0.1667, 0.8333, 0.4178], ["C", 0.0, 0.0, 0.4178], ["C", 0.1667, 0.3333, 0.4178], ["C", 0.3333, 0.6667, 0.4178], ["C", 0.3333, 0.1667, 0.4178], ["C", 0.5, 0.5, 0.4178], ["C", 0.6667, 0.8333, 0.4178], ["C", 0.5, 1.0, 0.4178], ["C", 0.6667, 0.3333, 0.4178], ["C", 0.8333, 0.6667, 0.4178], ["C", 0.8333, 0.1667, 0.4178], ["Si", 1.0, 0.5, 0.3766], ["Si", 0.1667, 0.8333, 0.3766], ["Si", 0.0, 0.0, 0.3766], ["Si", 0.1667, 0.3333, 0.3766], ["Si", 0.3333, 0.6667, 0.3766], ["Si", 0.3333, 0.1667, 0.3766], ["Si", 0.5, 0.5, 0.3766], ["Si", 0.6667, 0.8333, 0.3766], ["Si", 0.5, 1.0, 0.3766], ["Si", 0.6667, 0.3333, 0.3766], ["Si", 0.8333, 0.6667, 0.3766], ["Si", 0.8333, 0.1667, 0.3766], ["C", 0.1667, 0.6667, 0.3629], ["C", 0.3333, 0.0, 0.3629], ["C", 0.1667, 0.1667, 0.3629], ["C", 0.3333, 0.5, 0.3629], ["C", 0.5, 0.8333, 0.3629], ["C", 0.5, 0.3333, 0.3629], ["C", 0.6667, 0.6667, 0.3629], ["C", 0.8333, 0.0, 0.3629], ["C", 0.6667, 0.1667, 0.3629], ["C", 0.8333, 0.5, 0.3629], ["C", 0.0, 0.8333, 0.3629], ["C", 0.0, 0.3333, 0.3629], ["H", 0.1667, 0.6667, 0.3397], ["H", 0.3333, 0.0, 0.3397], ["H", 0.1667, 0.1667, 0.3397], ["H", 0.3333, 0.5, 0.3397], ["H", 0.5, 0.8333, 0.3397], ["H", 0.5, 0.3333, 0.3397], ["H", 0.6667, 0.6667, 0.3397], ["H", 0.8333, 0.0, 0.3397], ["H", 0.6667, 0.1667, 0.3397], ["H", 0.8333, 0.5, 0.3397], ["H", 0.0, 0.8333, 0.3397], ["H", 0.0, 0.3333, 0.3397], ["Si", 0.0011, 0.4979, 0.9976], ["Si", 0.166, 0.8348, 0.0004], ["Si", 0.0001, 0.0002, 0.0019], ["Si", 0.1686, 0.3325, 0.0001], ["Si", 0.3381, 0.6664, 0.0001], ["Si", 0.331, 0.165, 0.9992], ["Si", 0.5034, 0.4991, 0.9991], ["Si", 0.6683, 0.8344, 0.9984], ["Si", 0.4991, 0.9969, 0.0004], ["Si", 0.6682, 0.3343, 0.9992], ["Si", 0.8362, 0.6697, 1.0], ["Si", 0.8348, 0.1649, 0.9981], ["C", 0.1686, 0.6673, 0.0123], ["C", 0.3328, 0.9994, 0.0135], ["C", 0.1675, 0.1666, 0.014], ["C", 0.3361, 0.4993, 0.0135], ["C", 0.5021, 0.8329, 0.0138], ["C", 0.5003, 0.3313, 0.0131], ["C", 0.6691, 0.6674, 0.0128], ["C", 0.8331, 0.9996, 0.0137], ["C", 0.6675, 0.1666, 0.0127], ["C", 0.8348, 0.5012, 0.0124], ["C", 0.0006, 0.8327, 0.0148], ["C", 0.0008, 0.3325, 0.013], ["Si", 0.1669, 0.6666, 0.054], ["Si", 0.3331, 0.9999, 0.0546], ["Si", 0.167, 0.167, 0.0548], ["Si", 0.3338, 0.4998, 0.0545], ["Si", 0.5006, 0.8333, 0.0546], ["Si", 0.5, 0.3328, 0.0542], ["Si", 0.6672, 0.6669, 0.0542], ["Si", 0.8329, 0.0002, 0.0544], ["Si", 0.6671, 0.1669, 0.0541], ["Si", 0.8335, 0.5001, 0.0541], ["Si", 0.9999, 0.8328, 0.0552], ["Si", 0.9999, 0.3331, 0.054], ["C", 0.1667, 0.5, 0.0683], ["C", 0.3333, 0.8333, 0.0683], ["C", 0.1667, 1.0, 0.0683], ["C", 0.3333, 0.3333, 0.0683], ["C", 0.5, 0.6667, 0.0683], ["C", 0.5, 0.1667, 0.0683], ["C", 0.6667, 0.5, 0.0683], ["C", 0.8333, 0.8333, 0.0683], ["C", 0.6667, 1.0, 0.0683], ["C", 0.8333, 0.3333, 0.0683], ["C", 0.0, 0.6667, 0.0683], ["C", 0.0, 0.1667, 0.0683], ["Si", 0.1667, 0.5, 0.1094], ["Si", 0.3333, 0.8333, 0.1094], ["Si", 0.1667, 1.0, 0.1094], ["Si", 0.3333, 0.3333, 0.1094], ["Si", 0.5, 0.6667, 0.1094], ["Si", 0.5, 0.1667, 0.1094], ["Si", 0.6667, 0.5, 0.1094], ["Si", 0.8333, 0.8333, 0.1094], ["Si", 0.6667, 1.0, 0.1094], ["Si", 0.8333, 0.3333, 0.1094], ["Si", 0.0, 0.6667, 0.1094], ["Si", 0.0, 0.1667, 0.1094], ["C", 0.1667, 0.6667, 0.1231], ["C", 0.3333, 0.0, 0.1231], ["C", 0.1667, 0.1667, 0.1231], ["C", 0.3333, 0.5, 0.1231], ["C", 0.5, 0.8333, 0.1231], ["C", 0.5, 0.3333, 0.1231], ["C", 0.6667, 0.6667, 0.1231], ["C", 0.8333, 0.0, 0.1231], ["C", 0.6667, 0.1667, 0.1231], ["C", 0.8333, 0.5, 0.1231], ["C", 0.0, 0.8333, 0.1231], ["C", 0.0, 0.3333, 0.1231], ["Si", 0.1667, 0.6667, 0.1642], ["Si", 0.3333, 0.0, 0.1642], ["Si", 0.1667, 0.1667, 0.1642], ["Si", 0.3333, 0.5, 0.1642], ["Si", 0.5, 0.8333, 0.1642], ["Si", 0.5, 0.3333, 0.1642], ["Si", 0.6667, 0.6667, 0.1642], ["Si", 0.8333, 0.0, 0.1642], ["Si", 0.6667, 0.1667, 0.1642], ["Si", 0.8333, 0.5, 0.1642], ["Si", 0.0, 0.8333, 0.1642], ["Si", 0.0, 0.3333, 0.1642], ["C", 1.0, 0.5, 0.1777], ["C", 0.1667, 0.8333, 0.1777], ["C", 0.0, 0.0, 0.1777], ["C", 0.1667, 0.3333, 0.1777], ["C", 0.3333, 0.6667, 0.1777], ["C", 0.3333, 0.1667, 0.1777], ["C", 0.5, 0.5, 0.1777], ["C", 0.6667, 0.8333, 0.1777], ["C", 0.5, 1.0, 0.1777], ["C", 0.6667, 0.3333, 0.1777], ["C", 0.8333, 0.6667, 0.1777], ["C", 0.8333, 0.1667, 0.1777], ["Si", 1.0, 0.5, 0.2189], ["Si", 0.1667, 0.8333, 0.2189], ["Si", 0.0, 0.0, 0.2189], ["Si", 0.1667, 0.3333, 0.2189], ["Si", 0.3333, 0.6667, 0.2189], ["Si", 0.3333, 0.1667, 0.2189], ["Si", 0.5, 0.5, 0.2189], ["Si", 0.6667, 0.8333, 0.2189], ["Si", 0.5, 1.0, 0.2189], ["Si", 0.6667, 0.3333, 0.2189], ["Si", 0.8333, 0.6667, 0.2189], ["Si", 0.8333, 0.1667, 0.2189], ["C", 0.1667, 0.6667, 0.2326], ["C", 0.3333, 0.0, 0.2326], ["C", 0.1667, 0.1667, 0.2326], ["C", 0.3333, 0.5, 0.2326], ["C", 0.5, 0.8333, 0.2326], ["C", 0.5, 0.3333, 0.2326], ["C", 0.6667, 0.6667, 0.2326], ["C", 0.8333, 0.0, 0.2326], ["C", 0.6667, 0.1667, 0.2326], ["C", 0.8333, 0.5, 0.2326], ["C", 0.0, 0.8333, 0.2326], ["C", 0.0, 0.3333, 0.2326], ["H", 0.1667, 0.6667, 0.2558], ["H", 0.3333, 0.0, 0.2558], ["H", 0.1667, 0.1667, 0.2558], ["H", 0.3333, 0.5, 0.2558], ["H", 0.5, 0.8333, 0.2558], ["H", 0.5, 0.3333, 0.2558], ["H", 0.6667, 0.6667, 0.2558], ["H", 0.8333, 0.0, 0.2558], ["H", 0.6667, 0.1667, 0.2558], ["H", 0.8333, 0.5, 0.2558], ["H", 0.0, 0.8333, 0.2558], ["H", 0.0, 0.3333, 0.2558], ["In", 0.5103, 0.5684, 0.8082], ["O", 0.8275, 0.6599, 0.6286], ["O", 0.1875, 0.4857, 0.9155], ["O", 0.677, 0.2366, 0.8629], ["O", 0.2709, 0.3423, 0.7894], ["Si", 0.9461, 0.125, 0.8693], ["O", 0.6935, 0.6971, 0.8353], ["Si", 0.5144, 0.3975, 0.8897], ["O", 0.6472, 0.2058, 0.6809], ["N", 0.5169, 0.0288, 0.6321], ["Si", 0.5446, 0.9666, 0.7437], ["In", 0.2253, 0.6388, 0.8153], ["O", 0.4329, 0.1027, 0.8318], ["O", 0.8514, 0.3342, 0.908], ["Si", 0.6219, 0.3531, 0.7759], ["O", 0.8999, 0.6697, 0.8586], ["In", 0.7282, 0.3938, 0.7054], ["O", 0.2046, 0.3348, 0.7343], ["O", 0.1711, 0.0526, 0.8219], ["O", 0.1671, 0.9481, 0.7596], ["N", 0.0041, 0.1859, 0.6926], ["O", 0.1761, 0.3296, 0.9644], ["O", 0.3055, 0.3387, 0.68], ["O", 0.4196, 0.2373, 0.9057], ["N", 0.6894, 0.3285, 0.8095], ["O", 0.9983, 0.2525, 0.844], ["O", 0.3318, 0.1733, 0.631], ["In", 0.8358, 0.5733, 0.8182], ["In", 0.4423, 0.7294, 0.8708], ["In", 0.8779, 0.284, 0.8101], ["O", 0.3549, 0.5402, 0.8374], ["O", 0.1446, 0.8376, 0.9634], ["O", 0.8352, 0.1574, 0.963], ["In", 0.7762, 0.7395, 0.8804], ["O", 0.1345, 0.8323, 0.6293], ["O", 0.2034, 0.1, 0.7038], ["In", 0.262, 0.1488, 0.7836], ["O", 0.8605, 0.6932, 0.9627], ["O", 0.5093, 0.9521, 0.7781], ["Si", 0.9183, 0.7549, 0.7041], ["O", 0.5941, 0.09, 0.913], ["In", 0.9908, 0.6607, 0.6575], ["N", 0.7918, 0.5962, 0.6868], ["In", 0.4947, 0.1647, 0.9418], ["O", 0.7491, 0.0441, 0.8125], ["In", 0.6727, 0.6528, 0.6579], ["O", 0.7903, 0.0876, 0.8825], ["O", 0.9999, 0.8913, 0.9165], ["Si", 0.6606, 0.1845, 0.647], ["In", 0.8563, 0.9006, 0.8169], ["O", 0.2939, 0.9257, 0.6719], ["Si", 0.2606, 0.9872, 0.8378], ["O", 0.3489, 0.6663, 0.9643], ["In", 0.8335, 0.4971, 0.9336], ["Si", 0.1886, 0.3956, 0.7673], ["O", 0.4867, 0.8636, 0.6778], ["In", 0.1795, 0.0892, 0.9019], ["O", 0.7305, 0.364, 0.7497], ["O", 0.6868, 0.8346, 0.6332], ["O", 0.4881, 0.9884, 0.9649], ["O", 0.2597, 0.5663, 0.7746], ["In", 0.3554, 0.4894, 0.9388], ["O", 0.4595, 0.0258, 0.7265], ["N", 0.8197, 0.1769, 0.6369], ["O", 0.6683, 0.3393, 0.963], ["Si", 0.9938, 0.8678, 0.7667], ["In", 0.0014, 0.3093, 0.9372], ["O", 0.2214, 0.5313, 0.6713], ["In", 0.1966, 0.414, 0.8716], ["O", 0.3242, 0.1564, 0.9638], ["O", 0.0092, 0.0288, 0.6304], ["O", 0.4137, 0.4725, 0.8933], ["O", 0.6232, 0.7852, 0.8967], ["O", 0.6354, 0.5121, 0.7833], ["In", 0.9134, 0.2523, 0.7282], ["O", 0.6743, 0.5039, 0.9034], ["O", 0.6682, 0.8343, 0.9635], ["Si", 0.18, 0.2409, 0.7038], ["O", 0.337, 0.7415, 0.6307], ["In", 0.2507, 0.939, 0.7174], ["O", 0.9585, 0.8733, 0.677], ["O", 0.7234, 0.055, 0.7402], ["O", 0.0035, 0.9838, 0.9666], ["O", 0.9401, 0.7694, 0.7957], ["Si", 0.5763, 0.2555, 0.8394], ["In", 0.188, 0.6677, 0.9369], ["Si", 0.535, 0.772, 0.6964], ["O", 0.0669, 0.7427, 0.7043], ["O", 0.1902, 0.3608, 0.632], ["O", 0.9977, 0.5062, 0.6315], ["O", 0.6336, 0.7961, 0.7865], ["In", 0.5681, 0.8899, 0.9329], ["O", 0.9522, 0.9948, 0.7755], ["In", 0.1739, 0.0243, 0.657], ["O", 0.0215, 0.6649, 0.9137], ["Si", 0.0011, 0.8479, 0.9501], ["O", 0.922, 0.9676, 0.8591], ["O", 0.4754, 0.8249, 0.8286], ["Si", 0.3964, 0.8852, 0.6525], ["Si", 0.3274, 0.4748, 0.6599], ["O", 0.209, 0.823, 0.8281], ["O", 0.5113, 0.4979, 0.9639], ["O", 0.0068, 0.3078, 0.77], ["In", 0.8551, 0.0096, 0.6628], ["O", 0.6723, 0.3274, 0.6302], ["N", 0.08, 0.2098, 0.895], ["Si", 0.7279, 0.191, 0.8921], ["O", 0.3731, 0.7935, 0.9091], ["O", 0.5107, 0.8004, 0.731], ["In", 0.1022, 0.7303, 0.873], ["O", 0.4618, 0.2295, 0.7681], ["Si", 0.5901, 0.9103, 0.8032], ["In", 0.0133, 0.3573, 0.6626], ["O", 0.4809, 0.6123, 0.6825], ["O", 0.9298, 0.41, 0.7002], ["O", 0.996, 0.5105, 0.8141], ["N", 0.885, 0.7884, 0.7377], ["O", 0.2054, 0.6162, 0.8626], ["O", 0.7115, 0.8477, 0.6951], ["N", 0.0014, 0.4949, 0.9608], ["In", 0.7502, 0.871, 0.7456], ["O", 0.528, 0.3669, 0.8544], ["O", 0.2245, 0.967, 0.8729], ["O", 0.4708, 0.514, 0.6337]]}, "structure_after_r2scan": {"lattice_angstrom": [[9.228, 5.328, 0.0], [-9.228, 5.328, 0.0], [0.0, 0.0, 46.019]], "sites_fractional": [["Si", 0.9989, 0.5011, 0.5955], ["Si", 0.1586, 0.8337, 0.594], ["Si", 0.0011, 0.0064, 0.5951], ["Si", 0.1704, 0.3384, 0.5962], ["Si", 0.3329, 0.6829, 0.5961], ["Si", 0.3321, 0.1673, 0.5962], ["Si", 0.4904, 0.5007, 0.5963], ["Si", 0.6693, 0.8344, 0.5972], ["Si", 0.5016, 0.0053, 0.5948], ["Si", 0.6664, 0.3353, 0.5949], ["Si", 0.8309, 0.6668, 0.5935], ["Si", 0.8312, 0.1681, 0.5977], ["C", 0.1629, 0.6684, 0.5815], ["C", 0.3309, 0.9997, 0.5818], ["C", 0.1682, 0.1715, 0.5817], ["C", 0.331, 0.5091, 0.5828], ["C", 0.5043, 0.8383, 0.5823], ["C", 0.4986, 0.3371, 0.583], ["C", 0.6612, 0.6651, 0.5827], ["C", 0.8319, 0.0028, 0.583], ["C", 0.6679, 0.1701, 0.5814], ["C", 0.8332, 0.5007, 0.5813], ["C", 0.9953, 0.8369, 0.5808], ["C", 0.9996, 0.3334, 0.5835], ["Si", 0.166, 0.6666, 0.5407], ["Si", 0.3327, 0.9998, 0.5409], ["Si", 0.167, 0.1675, 0.5409], ["Si", 0.333, 0.502, 0.5412], ["Si", 0.5012, 0.834, 0.5411], ["Si", 0.4997, 0.3342, 0.5413], ["Si", 0.6649, 0.6661, 0.5411], ["Si", 0.8327, 0.0006, 0.5413], ["Si", 0.6673, 0.167, 0.5407], ["Si", 0.8334, 0.4997, 0.5405], ["Si", 0.9993, 0.8343, 0.5403], ["Si", 0.9996, 0.3327, 0.5415], ["C", 0.1667, 0.5, 0.5272], ["C", 0.3333, 0.8333, 0.5272], ["C", 0.1667, 1.0, 0.5272], ["C", 0.3333, 0.3333, 0.5272], ["C", 0.5, 0.6667, 0.5272], ["C", 0.5, 0.1667, 0.5272], ["C", 0.6667, 0.5, 0.5272], ["C", 0.8333, 0.8333, 0.5272], ["C", 0.6667, 1.0, 0.5272], ["C", 0.8333, 0.3333, 0.5272], ["C", 0.0, 0.6667, 0.5272], ["C", 0.0, 0.1667, 0.5272], ["Si", 0.1667, 0.5, 0.4861], ["Si", 0.3333, 0.8333, 0.4861], ["Si", 0.1667, 1.0, 0.4861], ["Si", 0.3333, 0.3333, 0.4861], ["Si", 0.5, 0.6667, 0.4861], ["Si", 0.5, 0.1667, 0.4861], ["Si", 0.6667, 0.5, 0.4861], ["Si", 0.8333, 0.8333, 0.4861], ["Si", 0.6667, 1.0, 0.4861], ["Si", 0.8333, 0.3333, 0.4861], ["Si", 0.0, 0.6667, 0.4861], ["Si", 0.0, 0.1667, 0.4861], ["C", 0.1667, 0.6667, 0.4724], ["C", 0.3333, 0.0, 0.4724], ["C", 0.1667, 0.1667, 0.4724], ["C", 0.3333, 0.5, 0.4724], ["C", 0.5, 0.8333, 0.4724], ["C", 0.5, 0.3333, 0.4724], ["C", 0.6667, 0.6667, 0.4724], ["C", 0.8333, 0.0, 0.4724], ["C", 0.6667, 0.1667, 0.4724], ["C", 0.8333, 0.5, 0.4724], ["C", 0.0, 0.8333, 0.4724], ["C", 0.0, 0.3333, 0.4724], ["Si", 0.1667, 0.6667, 0.4313], ["Si", 0.3333, 0.0, 0.4313], ["Si", 0.1667, 0.1667, 0.4313], ["Si", 0.3333, 0.5, 0.4313], ["Si", 0.5, 0.8333, 0.4313], ["Si", 0.5, 0.3333, 0.4313], ["Si", 0.6667, 0.6667, 0.4313], ["Si", 0.8333, 0.0, 0.4313], ["Si", 0.6667, 0.1667, 0.4313], ["Si", 0.8333, 0.5, 0.4313], ["Si", 0.0, 0.8333, 0.4313], ["Si", 0.0, 0.3333, 0.4313], ["C", 1.0, 0.5, 0.4178], ["C", 0.1667, 0.8333, 0.4178], ["C", 0.0, 0.0, 0.4178], ["C", 0.1667, 0.3333, 0.4178], ["C", 0.3333, 0.6667, 0.4178], ["C", 0.3333, 0.1667, 0.4178], ["C", 0.5, 0.5, 0.4178], ["C", 0.6667, 0.8333, 0.4178], ["C", 0.5, 1.0, 0.4178], ["C", 0.6667, 0.3333, 0.4178], ["C", 0.8333, 0.6667, 0.4178], ["C", 0.8333, 0.1667, 0.4178], ["Si", 1.0, 0.5, 0.3766], ["Si", 0.1667, 0.8333, 0.3766], ["Si", 0.0, 0.0, 0.3766], ["Si", 0.1667, 0.3333, 0.3766], ["Si", 0.3333, 0.6667, 0.3766], ["Si", 0.3333, 0.1667, 0.3766], ["Si", 0.5, 0.5, 0.3766], ["Si", 0.6667, 0.8333, 0.3766], ["Si", 0.5, 1.0, 0.3766], ["Si", 0.6667, 0.3333, 0.3766], ["Si", 0.8333, 0.6667, 0.3766], ["Si", 0.8333, 0.1667, 0.3766], ["C", 0.1667, 0.6667, 0.3629], ["C", 0.3333, 0.0, 0.3629], ["C", 0.1667, 0.1667, 0.3629], ["C", 0.3333, 0.5, 0.3629], ["C", 0.5, 0.8333, 0.3629], ["C", 0.5, 0.3333, 0.3629], ["C", 0.6667, 0.6667, 0.3629], ["C", 0.8333, 0.0, 0.3629], ["C", 0.6667, 0.1667, 0.3629], ["C", 0.8333, 0.5, 0.3629], ["C", 0.0, 0.8333, 0.3629], ["C", 0.0, 0.3333, 0.3629], ["H", 0.1667, 0.6667, 0.3397], ["H", 0.3333, 0.0, 0.3397], ["H", 0.1667, 0.1667, 0.3397], ["H", 0.3333, 0.5, 0.3397], ["H", 0.5, 0.8333, 0.3397], ["H", 0.5, 0.3333, 0.3397], ["H", 0.6667, 0.6667, 0.3397], ["H", 0.8333, 0.0, 0.3397], ["H", 0.6667, 0.1667, 0.3397], ["H", 0.8333, 0.5, 0.3397], ["H", 0.0, 0.8333, 0.3397], ["H", 0.0, 0.3333, 0.3397], ["Si", 0.0013, 0.4949, 0.998], ["Si", 0.166, 0.8321, 0.0005], ["Si", 0.9999, 0.9979, 0.0019], ["Si", 0.1688, 0.3295, 0.0007], ["Si", 0.3383, 0.6638, 0.0002], ["Si", 0.3317, 0.1629, 0.9992], ["Si", 0.5039, 0.4971, 0.9995], ["Si", 0.6685, 0.832, 0.999], ["Si", 0.4983, 0.9933, 0.0006], ["Si", 0.6677, 0.3314, 0.9995], ["Si", 0.8353, 0.6665, 0.0003], ["Si", 0.834, 0.1617, 0.9988], ["C", 0.1687, 0.665, 0.0121], ["C", 0.3326, 0.997, 0.0135], ["C", 0.1676, 0.1637, 0.014], ["C", 0.3362, 0.4973, 0.0136], ["C", 0.5017, 0.8302, 0.0139], ["C", 0.5005, 0.3295, 0.0132], ["C", 0.669, 0.6653, 0.013], ["C", 0.8335, 0.9974, 0.0139], ["C", 0.6667, 0.1637, 0.0127], ["C", 0.8349, 0.4986, 0.0124], ["C", 0.0005, 0.8305, 0.0147], ["C", 0.0008, 0.3301, 0.0132], ["Si", 0.1671, 0.6663, 0.0541], ["Si", 0.333, 0.9995, 0.0546], ["Si", 0.167, 0.1664, 0.0549], ["Si", 0.3339, 0.4996, 0.0546], ["Si", 0.5005, 0.8328, 0.0547], ["Si", 0.4999, 0.3324, 0.0543], ["Si", 0.6672, 0.6665, 0.0544], ["Si", 0.833, 0.9997, 0.0546], ["Si", 0.6668, 0.1662, 0.0542], ["Si", 0.8334, 0.4996, 0.0542], ["Si", 0.9998, 0.8325, 0.0552], ["Si", 0.9999, 0.3326, 0.0542], ["C", 0.1667, 0.5, 0.0683], ["C", 0.3333, 0.8333, 0.0683], ["C", 0.1667, 1.0, 0.0683], ["C", 0.3333, 0.3333, 0.0683], ["C", 0.5, 0.6667, 0.0683], ["C", 0.5, 0.1667, 0.0683], ["C", 0.6667, 0.5, 0.0683], ["C", 0.8333, 0.8333, 0.0683], ["C", 0.6667, 1.0, 0.0683], ["C", 0.8333, 0.3333, 0.0683], ["C", 0.0, 0.6667, 0.0683], ["C", 0.0, 0.1667, 0.0683], ["Si", 0.1667, 0.5, 0.1094], ["Si", 0.3333, 0.8333, 0.1094], ["Si", 0.1667, 1.0, 0.1094], ["Si", 0.3333, 0.3333, 0.1094], ["Si", 0.5, 0.6667, 0.1094], ["Si", 0.5, 0.1667, 0.1094], ["Si", 0.6667, 0.5, 0.1094], ["Si", 0.8333, 0.8333, 0.1094], ["Si", 0.6667, 1.0, 0.1094], ["Si", 0.8333, 0.3333, 0.1094], ["Si", 0.0, 0.6667, 0.1094], ["Si", 0.0, 0.1667, 0.1094], ["C", 0.1667, 0.6667, 0.1231], ["C", 0.3333, 0.0, 0.1231], ["C", 0.1667, 0.1667, 0.1231], ["C", 0.3333, 0.5, 0.1231], ["C", 0.5, 0.8333, 0.1231], ["C", 0.5, 0.3333, 0.1231], ["C", 0.6667, 0.6667, 0.1231], ["C", 0.8333, 0.0, 0.1231], ["C", 0.6667, 0.1667, 0.1231], ["C", 0.8333, 0.5, 0.1231], ["C", 0.0, 0.8333, 0.1231], ["C", 0.0, 0.3333, 0.1231], ["Si", 0.1667, 0.6667, 0.1642], ["Si", 0.3333, 0.0, 0.1642], ["Si", 0.1667, 0.1667, 0.1642], ["Si", 0.3333, 0.5, 0.1642], ["Si", 0.5, 0.8333, 0.1642], ["Si", 0.5, 0.3333, 0.1642], ["Si", 0.6667, 0.6667, 0.1642], ["Si", 0.8333, 0.0, 0.1642], ["Si", 0.6667, 0.1667, 0.1642], ["Si", 0.8333, 0.5, 0.1642], ["Si", 0.0, 0.8333, 0.1642], ["Si", 0.0, 0.3333, 0.1642], ["C", 1.0, 0.5, 0.1777], ["C", 0.1667, 0.8333, 0.1777], ["C", 0.0, 0.0, 0.1777], ["C", 0.1667, 0.3333, 0.1777], ["C", 0.3333, 0.6667, 0.1777], ["C", 0.3333, 0.1667, 0.1777], ["C", 0.5, 0.5, 0.1777], ["C", 0.6667, 0.8333, 0.1777], ["C", 0.5, 1.0, 0.1777], ["C", 0.6667, 0.3333, 0.1777], ["C", 0.8333, 0.6667, 0.1777], ["C", 0.8333, 0.1667, 0.1777], ["Si", 1.0, 0.5, 0.2189], ["Si", 0.1667, 0.8333, 0.2189], ["Si", 0.0, 0.0, 0.2189], ["Si", 0.1667, 0.3333, 0.2189], ["Si", 0.3333, 0.6667, 0.2189], ["Si", 0.3333, 0.1667, 0.2189], ["Si", 0.5, 0.5, 0.2189], ["Si", 0.6667, 0.8333, 0.2189], ["Si", 0.5, 1.0, 0.2189], ["Si", 0.6667, 0.3333, 0.2189], ["Si", 0.8333, 0.6667, 0.2189], ["Si", 0.8333, 0.1667, 0.2189], ["C", 0.1667, 0.6667, 0.2326], ["C", 0.3333, 0.0, 0.2326], ["C", 0.1667, 0.1667, 0.2326], ["C", 0.3333, 0.5, 0.2326], ["C", 0.5, 0.8333, 0.2326], ["C", 0.5, 0.3333, 0.2326], ["C", 0.6667, 0.6667, 0.2326], ["C", 0.8333, 0.0, 0.2326], ["C", 0.6667, 0.1667, 0.2326], ["C", 0.8333, 0.5, 0.2326], ["C", 0.0, 0.8333, 0.2326], ["C", 0.0, 0.3333, 0.2326], ["H", 0.1667, 0.6667, 0.2558], ["H", 0.3333, 0.0, 0.2558], ["H", 0.1667, 0.1667, 0.2558], ["H", 0.3333, 0.5, 0.2558], ["H", 0.5, 0.8333, 0.2558], ["H", 0.5, 0.3333, 0.2558], ["H", 0.6667, 0.6667, 0.2558], ["H", 0.8333, 0.0, 0.2558], ["H", 0.6667, 0.1667, 0.2558], ["H", 0.8333, 0.5, 0.2558], ["H", 0.0, 0.8333, 0.2558], ["H", 0.0, 0.3333, 0.2558], ["In", 0.5148, 0.55, 0.8092], ["O", 0.8269, 0.6554, 0.6288], ["O", 0.1875, 0.4706, 0.9156], ["O", 0.6841, 0.2195, 0.863], ["O", 0.262, 0.3169, 0.7889], ["Si", 0.9456, 0.1041, 0.8701], ["O", 0.6847, 0.6882, 0.8375], ["Si", 0.5137, 0.3798, 0.8889], ["O", 0.644, 0.192, 0.6809], ["N", 0.5154, 0.0198, 0.6322], ["Si", 0.538, 0.9452, 0.7439], ["In", 0.2289, 0.6158, 0.8152], ["O", 0.4369, 0.0785, 0.8333], ["O", 0.8514, 0.3194, 0.9087], ["Si", 0.62, 0.3288, 0.7765], ["O", 0.8949, 0.6475, 0.857], ["In", 0.7258, 0.3801, 0.705], ["O", 0.2031, 0.3183, 0.7337], ["O", 0.1751, 0.033, 0.8226], ["O", 0.161, 0.9241, 0.7594], ["N", 0.0, 0.1715, 0.6923], ["O", 0.177, 0.3253, 0.965], ["O", 0.3006, 0.323, 0.6794], ["O", 0.4198, 0.2202, 0.9049], ["N", 0.6905, 0.3014, 0.8094], ["O", 0.9936, 0.2273, 0.8442], ["O", 0.3328, 0.168, 0.631], ["In", 0.84, 0.5463, 0.8169], ["In", 0.4445, 0.7054, 0.8712], ["In", 0.8776, 0.2578, 0.81], ["O", 0.3521, 0.5121, 0.8368], ["O", 0.143, 0.8319, 0.9634], ["O", 0.8335, 0.1531, 0.9636], ["In", 0.775, 0.7188, 0.8809], ["O", 0.1356, 0.827, 0.6292], ["O", 0.2004, 0.0849, 0.7039], ["In", 0.2525, 0.1242, 0.7832], ["O", 0.8599, 0.6875, 0.963], ["O", 0.5033, 0.9265, 0.7784], ["Si", 0.9138, 0.7378, 0.7038], ["O", 0.5927, 0.0769, 0.9132], ["In", 0.9897, 0.6558, 0.6564], ["N", 0.7859, 0.5813, 0.6866], ["In", 0.4966, 0.1565, 0.9423], ["O", 0.7437, 0.0167, 0.8128], ["In", 0.6694, 0.6413, 0.6575], ["O", 0.7926, 0.0696, 0.8845], ["O", 0.9996, 0.876, 0.9168], ["Si", 0.6588, 0.1755, 0.6468], ["In", 0.855, 0.8797, 0.8177], ["O", 0.293, 0.9135, 0.672], ["Si", 0.2632, 0.965, 0.8381], ["O", 0.3495, 0.6608, 0.964], ["In", 0.8346, 0.4868, 0.9341], ["Si", 0.185, 0.3745, 0.7667], ["O", 0.4861, 0.851, 0.6776], ["In", 0.181, 0.0691, 0.9014], ["O", 0.7251, 0.3424, 0.7495], ["O", 0.6852, 0.8267, 0.6333], ["O", 0.4853, 0.9798, 0.965], ["O", 0.257, 0.5452, 0.774], ["In", 0.3567, 0.4798, 0.9392], ["O", 0.4529, 0.0072, 0.7276], ["N", 0.818, 0.1693, 0.6369], ["O", 0.6685, 0.3339, 0.9631], ["Si", 0.9877, 0.8437, 0.7667], ["In", 0.0022, 0.3011, 0.9385], ["O", 0.2191, 0.5177, 0.672], ["In", 0.1952, 0.3921, 0.8719], ["O", 0.3273, 0.1548, 0.9637], ["O", 0.009, 0.0214, 0.6307], ["O", 0.414, 0.4559, 0.8924], ["O", 0.6235, 0.766, 0.8979], ["O", 0.6401, 0.4897, 0.7856], ["In", 0.9057, 0.2323, 0.7279], ["O", 0.6734, 0.4869, 0.9029], ["O", 0.6699, 0.8307, 0.964], ["Si", 0.1761, 0.2252, 0.7032], ["O", 0.3358, 0.7313, 0.6308], ["In", 0.2453, 0.9195, 0.7167], ["O", 0.9563, 0.8586, 0.6771], ["O", 0.7178, 0.0346, 0.741], ["O", 0.002, 0.9802, 0.9665], ["O", 0.9351, 0.7461, 0.7959], ["Si", 0.5796, 0.2332, 0.8397], ["In", 0.1872, 0.6565, 0.9366], ["Si", 0.531, 0.7563, 0.6961], ["O", 0.0615, 0.7236, 0.704], ["O", 0.1888, 0.353, 0.6319], ["O", 0.9981, 0.4997, 0.6316], ["O", 0.6279, 0.7701, 0.7861], ["In", 0.5639, 0.8759, 0.9335], ["O", 0.9486, 0.9718, 0.7762], ["In", 0.1755, 0.0162, 0.6565], ["O", 0.0198, 0.6456, 0.9119], ["Si", 0.9993, 0.8427, 0.9509], ["O", 0.9206, 0.9463, 0.86], ["O", 0.47, 0.7973, 0.8283], ["Si", 0.3966, 0.8746, 0.6523], ["Si", 0.3225, 0.46, 0.6592], ["O", 0.2089, 0.8007, 0.8277], ["O", 0.5141, 0.4953, 0.9643], ["O", 0.0028, 0.2866, 0.7695], ["In", 0.8518, 0.9984, 0.6621], ["O", 0.671, 0.32, 0.6305], ["N", 0.0826, 0.1905, 0.895], ["Si", 0.7301, 0.1747, 0.8929], ["O", 0.3743, 0.7775, 0.9084], ["O", 0.5051, 0.7811, 0.7308], ["In", 0.0981, 0.7045, 0.8713], ["O", 0.4574, 0.2094, 0.7699], ["Si", 0.5852, 0.8838, 0.803], ["In", 0.0101, 0.3479, 0.6622], ["O", 0.4775, 0.5963, 0.6827], ["O", 0.926, 0.3938, 0.7009], ["O", 0.999, 0.4857, 0.8143], ["N", 0.8785, 0.767, 0.7377], ["O", 0.2074, 0.5946, 0.8623], ["O", 0.7082, 0.8333, 0.695], ["N", 0.003, 0.4896, 0.9609], ["In", 0.7451, 0.8507, 0.7452], ["O", 0.531, 0.3465, 0.8539], ["O", 0.2236, 0.9426, 0.8731], ["O", 0.4681, 0.5049, 0.6335]]}, "definitions": "The barrier for holes is the channel's valence edge less the insulator's, and that for electrons is the insulator's conduction edge less the channel's. By our own rule, the glass's valence edge passes over one filled level for every 20 anions, which in oxides usually puts it 0.2 to 0.7 eV under the highest, and with nitrogen can put it further. Its conduction edge passes over up to as many empty levels that are spread over fewer than ten atoms.", "notes_on_the_results": {"known_limit": "Against 12 measured cases on GaN and SiC, ten of this method's conduction edges were within about 0.8 eV, as often high as low. MgO's was about 3 eV too low, and that of an oxide of Al and Ti 1.5 eV too high. So a change in the barrier for electrons between insulators was no better than predicting none. "}, "run_times": ["r²SCAN and HSE06 on the channel's crystal (8 atoms): 8 s on 16 vCPUs (Intel Xeon).", "melt, quench and vibrations of the glass with PET-MAD, 6 runs (118 atoms): 2,722 to 3,165 s each on 4 vCPUs (AMD EPYC).", "r²SCAN relaxation of the glass in the DFT code, 6 runs (118 atoms): 154 to 590 s each on 16 vCPUs (AMD EPYC, Intel Xeon).", "levels of the glass in the DFT code, once with HSE06 and twice with dielectric-dependent PBE0, 6 runs (118 atoms): 252 to 727 s each on 16 vCPUs (AMD EPYC).", "melt and quench of the insulator on the channel with PET-MAD, 10 runs (292 atoms): 660 to 3,371 s each on 16 vCPUs (AMD EPYC, Intel Xeon).", "r²SCAN relaxation of the stack in the DFT code, 10 runs (388 atoms): 188 to 518 s each on 16 vCPUs (AMD EPYC, Intel Xeon)."]}